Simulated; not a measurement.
{"formula": "RbLiMgS2", "space_group": "I-4m2", "property": "band gap", "method": {"name": "HSE06, without phonons or spin–orbit coupling, but for the values that name the coupling", "program": "dft", "known_error": "In our tests on crystals other than halides to which it gave 4 to 6 eV, HSE06 missed 14 measured band gaps by 0.4 eV on average, nearly always too narrow, and 28 edges of absorption by as much, either way."}, "notes": ["HSE06's band edges were sought on its k-mesh, at points where the ground state's bands lie at or near their edges, and where its own levels pointed to a narrower gap. So a place that symmetry doesn't fix is usually taken from those bands, and is only rough.", "Coordinates of k are in the reciprocal axes of the conventional cell."], "values": {"band_gap_eV": 4.23, "gap_type": "indirect", "valence_top_at": "near k = (0.2, 0.2, 0)", "conduction_bottom_at": "Γ", "least_direct_gap_eV": 4.41, "least_direct_gap_at": "Γ", "band_gap_with_spin_orbit_eV": 4.22}, "structure": {"cell": {"a": 4.134, "c": 13.667}, "sites": [["Rb", "2a", 0, 0, 0], ["Li", "2c", 0, 0.5, 0.25], ["Mg", "2d", 0, 0.5, 0.75], ["S", "4e", 0, 0, 0.3465]], "relaxed_in": "r²SCAN", "starting_structure": "a calculated one, made by putting other elements into a structure from the Materials Project or the Crystallography Open Database and relaxing it with the learned potential PET-OMat"}, "ground_state": {"method": "r²SCAN", "program": "dft", "energy_above_hull_meV_per_atom": 0, "band_gap_eV": 3.87, "magnetic_order": "none"}, "notes_on_the_results": {"notes": ["The gap with spin–orbit coupling is HSE06's, less the 0.01 eV that the coupling takes from the gap in r²SCAN on this structure."]}, "run_times": {"this_property": ["HSE06 single point with band energies (5 atoms, 75 k-points, bands at 3 k-points): 6 s on 16 vCPUs (AMD EPYC).", "r²SCAN+SOC single point with band energies (5 atoms, 72 k-points, with a search for the band edges over many further k-points): 4 s on 16 vCPUs (AMD EPYC).", "Together these used 2.7 vCPU-minutes.", "Of these, the runs added for a study of the band edges with spin–orbit coupling (methods run: r²SCAN+SOC) used 64 vCPU-seconds.", "A calculation may also rest on runs that weren't added for it."]}}